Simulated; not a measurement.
{"formula": "Bi2S3", "space_group": "Pnma", "property": "relaxed structure and ground state", "method": {"name": "AM05", "program": "VASP 6.6.1", "in_general": "The crystal is relaxed with density functional theory in VASP, a plane-wave PAW code, using AM05, a GGA functional, with spin. DFT starts from a learned potential's guess (PET-MAD or PET-OMat) where that lies near the starting structure, and from the starting structure too where the guess goes far. A few collinear magnetic orders are tried wherever a moment survives, and the relaxation keeps the starting symmetry unless such an order lowers it. All this is at 0 K, for perfectly ordered crystals, without zero-point energy, spin–orbit coupling, a Hubbard U or long-range dispersion forces. VASP gives the energies, forces and stresses, and our own optimiser moves the atoms and the cell, with the stress corrected for the finite cutoff.", "caveats": ["Spin–orbit coupling, which is left out, may narrow or close this gap. In our tests on 266 insulators with bismuth, pooled over methods from PBE and r²SCAN to hybrids and G₀W₀, it took 0.45 eV off the gap in the median, and up to 1.7."]}, "values": {"volume_Å3_per_atom": 25.03, "density_g_per_cm3": 6.82, "band_gap_eV": 1.36, "least_direct_gap_eV": 1.37, "magnetic_order": "none"}, "structure": {"cell": {"a": 11.449, "b": 3.968, "c": 11.017}, "sites": [["Bi", "4c", 0.016, 0.25, 0.1747], ["Bi", "4c", 0.3403, 0.25, 0.969], ["S", "4c", 0.0476, 0.25, 0.6296], ["S", "4c", 0.2137, 0.25, 0.3082], ["S", "4c", 0.3769, 0.25, 0.555]], "relaxed_in": "AM05", "starting_structure": "a measured one from the Crystallography Open Database", "before_relaxation": {"space_group": "Pnma", "cell": {"a": 11.354, "b": 3.991, "c": 11.188}, "sites": [["Bi", "4c", 0.0167, 0.25, 0.1744], ["Bi", "4c", 0.3408, 0.25, 0.9659], ["S", "4c", 0.0492, 0.25, 0.6287], ["S", "4c", 0.2171, 0.25, 0.308], ["S", "4c", 0.3752, 0.25, 0.5575]]}}, "measured": ["Measured at an unlisted temperature: a = 11.354 Å, b = 3.991 Å and c = 11.188 Å (Kyono and Kimata, American Mineralogist 89, 932, 2004; COD 9003474). The relaxed volume is 1.3% smaller. In the measured cell, the relaxed fractional coordinates put every atom within 0.04 Å of its measured place."], "notes_on_the_results": {"notes": ["Relaxed Bi₂S₃: space group Pnma, 20 atoms in the primitive cell, 25.03 Å³ per atom, 6.82 g/cm³", "Neighbours: Bi1 has 6 S at 2.68 to 3.02 Å [1 more S at 3.47 Å]. Bi2 has 7 S (5 at 2.61 to 2.95 and 2 at 3.32 Å). S1 has 5 Bi (1 at 2.61, 2 at 2.95 and 2 at 3.02 Å). S2 has 3 Bi (1 at 2.70 and 2 at 2.73 Å). S3 has 5 Bi (2 at 2.68, 1 at 2.99 and 2 at 3.32 Å). The shortest Bi–Bi distance is 3.97 Å.", "The strongest bonds, judged by their lengths, form layers, and the shortest contact between those is S–S at 3.30 Å.", "Elemental S couldn't be calculated in AM05, so there is no formation energy.", "Magnetism: no moments survive from a start with parallel spins.", "Band gap (AM05): 1.36 eV, indirect, from a point near k = (0.36, 0, 0) to a point near k = (0, 0, 0.21). At their nearest, the two edges' k-points lie 0.23 Å⁻¹ apart. The least direct gap is 1.37 eV, at a point near k = (0, 0, 0.22). Spin–orbit coupling, which is left out, may narrow or close this gap. In our tests on 266 insulators with bismuth, pooled over methods from PBE and r²SCAN to hybrids and G₀W₀, it took 0.45 eV off the gap in the median, and up to 1.7. Here k is in the reciprocal axes of the conventional cell."]}, "run_times": {"this_calculation": ["VASP, AM05 single point (20 atoms, 12 k-points, spin-polarised, light settings): 1.8 min on 32 vCPUs (AMD EPYC).", "The learned potential PET-OMat, finite-difference Hessian to precondition DFT's relaxation, 2 runs (20 atoms): 9 to 11 s each on 4 vCPUs (AMD EPYC).", "VASP, AM05 relaxation, 2 runs (20 atoms): 5.7 min (40 k-points, 4 steps) and 6.8 min (12 k-points, 6 steps) on 32 vCPUs (AMD EPYC).", "VASP, AM05 single point with band energies (20 atoms, 20 k-points, bands at 167 k-points): 8.3 min on 32 vCPUs (AMD EPYC).", "Together these used 12 vCPU-hours."]}}